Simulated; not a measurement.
{"formula": "NaLiTl2Cl4", "space_group": "Imma", "property": "orbital make-up of the electronic states", "method": {"name": "r²SCAN+rVV10, with Löwdin's projections of the states", "program": "our DFT code", "known_error": "In our tests on 61 crystals, our DFT code and VASP agreed within 0.05 eV on a centre and 1 point on a share nine times in ten, but another choice of orbitals often changes a share by 10 to 60% of itself, and typically moves a centre by 0.1 eV, or by 0.3 for an early metal's d and 0.7 for a metal's p."}, "notes": ["Our DFT code projects the states on free atoms' orbitals, made orthogonal by Löwdin's method, and our own script averages over energy, so counts and shares are approximate.", "A shell's centre is the mean energy of the middle 80% of its filled states, over all its element's atoms, and its marks are the means around their 10% and 90% points. Its count includes its share of the bonds, so a formally empty shell has one too.", "Energies are from the valence-band top, and states are counted down to −17 eV. A shell may have gaps between its marks, so its centre is a mean and needn't be a level. Weight in a distant band can pull a mark far out, and the centre too.", "The shares of the highest filled and the lowest empty state are means over any states that are degenerate with them. Those within 0.3 eV can differ, since a flatter band nearby can outweigh that state.", "The rest of the states lies in shells that aren't named, such as most elements' outer s, or in no orbital, as between the atoms. Most metals' empty p shells aren't projected on, so their neighbours' counts and shares take in part of that weight.", "These states are calculated without spin–orbit coupling, which would split Tl 6p.", "The remaining notes are on the crystal's structure and ground state.", "Without spin–orbit coupling, the gap in r²SCAN+rVV10 of a halide of Tl or Pb is typically about 10% too narrow.", "With spin–orbit coupling a gap in r²SCAN+rVV10 is usually too narrow, so it needn't be nearer the real one than the gap without."], "structure": {"cell": {"a": 8.243, "b": 8.385, "c": 11.733}, "sites": [["Na", "4a", 0, 0, 0], ["Li", "4c", 0.25, 0.25, 0.25], ["Tl", "4b", 0, 0, 0.5], ["Tl", "4d", 0.25, 0.25, 0.75], ["Cl", "8h", 0, 0.0373, 0.2375], ["Cl", "8i", 0.2233, 0.25, 0.0215]], "relaxed_in": "r²SCAN+rVV10", "starting_structure": "a calculated one from the Alexandria database"}, "values": {"filled_shells": {"Tl 6s": {"electrons_per_atom": 1.9, "centre_eV": -3.25, "lower_mark_eV": -4.8, "upper_mark_eV": -0.3}, "Tl 6p": {"electrons_per_atom": 0.8, "centre_eV": null, "lower_mark_eV": null, "upper_mark_eV": -1.8}, "Cl 3p": {"electrons_per_atom": 5.6, "centre_eV": -2.0, "lower_mark_eV": -3.4, "upper_mark_eV": -0.9}}, "shares_within_0.3_eV_of_the_valence_band_top_percent": {"Cl 3p": 67, "Tl 6s": 31, "the rest": 2}, "shares_within_0.3_eV_of_the_conduction_band_bottom_percent": {"Tl 6p": 74, "Cl 3p": 16, "Tl 6s": 1, "the rest": 9}, "shares_of_the_highest_filled_state_percent": {"Cl 3p": 70, "Tl 6s": 29, "the rest": 1}, "shares_of_the_lowest_empty_state_percent": {"Tl 6p": 76, "Cl 3p": 15, "the rest": 9}}, "ground_state": {"method": "r²SCAN+rVV10", "program": "our DFT code", "energy_above_hull_meV_per_atom": 69, "magnetic_order": "none"}, "notes_on_the_results": {"notes": ["Part of Tl 6p lies far down, among the s bands, which pull its lower mark down to −14.2 eV, and can pull its centre too, which comes out at −4.68 eV, so neither is given as a value."]}, "run_times": {"this_property": ["Our DFT code, r²SCAN+rVV10 single point with density of states (16 atoms, 4×4×4 k-mesh, 9×9×9 k-mesh for the density of states): 1.9 min on 16 vCPUs (Intel Xeon)."]}}